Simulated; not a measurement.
{"formula": "MnCmO4", "space_group": "I4_1/amd", "property": "Bader charges", "method": {"name": "r²SCAN+U (U = 1.7 eV on Mn), with Bader's analysis of the density", "program": "our DFT code", "known_error": "In our tests on over 100 crystals, our DFT code's and VASP's mean charges of an element differed by 0.01 e in the median, and by about 0.3 e at most, in perchlorates, where our DFT code's match a calculation with all the electrons."}, "notes": ["A Bader charge is not an oxidation state: in a salt it's usually smaller, and in an alloy it also counts how the atoms share the space.", "Our own script averages the atoms' charges, and gives any maximum of the density on a bond between two like atoms of a non-metal or metalloid to those atoms.", "The values leave out spin–orbit coupling.", "The remaining notes are on the crystal's structure and ground state.", "Nearly all the compounds of Cm from which the hull is built are copies of like elements' compounds, so a missing competing phase is likelier than usual.", "In our tests on oxides, the gap in r²SCAN with a U missed measured ones by 0.5 eV on average, and was about as often too wide as too narrow.", "With spin–orbit coupling a gap in r²SCAN+U is usually too narrow, so it needn't be nearer the real one than the gap without.", "r²SCAN+U can choose the wrong magnetic order, or give one to a crystal that really has none."], "values": {"mean_charges_e": {"Mn": 1.99, "Cm": 2.24, "O": -1.06}, "mean_basin_volumes_Å3": {"Mn": 7.8, "Cm": 16.1, "O": 14.9}}, "structure": {"origin_choice": 2, "cell": {"a": 7.248, "c": 6.351}, "sites": [["Mn", "4a", 0, 0.75, 0.125], ["Cm", "4b", 0, 0.25, 0.375], ["O", "16h", 0, 0.0705, 0.7041]], "relaxed_in": "r²SCAN+U (U = 1.7 eV on Mn)", "starting_structure": "a guess, made by putting other elements into another crystal's structure, with its cell estimated from like compounds, by learned potentials and a fit to DFT's volumes"}, "ground_state": {"method": "r²SCAN+U", "program": "our DFT code", "energy_above_hull_meV_per_atom": 83, "magnetic_order": "antiferromagnetic"}, "run_times": {"this_property": ["Our DFT code, r²SCAN+U single point with Bader charges (12 atoms, 6×6×6 k-mesh, spin-polarised): 99 s on 4 vCPUs (Intel Xeon)."]}}